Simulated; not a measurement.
{"formula": "KH", "space_group": "Fm-3m", "property": "elastic stiffness", "method": {"name": "r²SCAN, from the stresses under strains of about 1% with the atoms relaxed, at 0 K", "program": "dft", "known_error": "In our tests of r²SCAN on semiconductors and insulators without moments, the bulk modulus was typically 6% from the measured one (167 crystals), and the shear modulus 4%, mostly too high (57)."}, "notes": ["The constants are the independent ones, in Voigt's notation.", "The first three moduli are a polycrystal's, as Hill's means of Reuss's and Voigt's bounds, and they give the sound speeds and the Debye temperature. The hydrostatic bulk modulus is a single crystal's, in the limit of zero pressure. The minimum conductivity is Cahill's estimate of what vibrations alone would carry in the same solid fully disordered, at high temperature, and isn't the crystal's.", "An elastically stable crystal can still have unstable vibrations.", "The remaining notes are on the crystal's structure and ground state.", "The gap in r²SCAN is typically 20 to 30% too narrow, by our tests."], "caution": "The crystal's structure or ground state is in some doubt; see the notes after the results.", "values": {"bulk_modulus_GPa": 14.5, "shear_modulus_GPa": 11.2, "young_modulus_GPa": 26.7, "poisson_ratio": 0.19, "elastically_stable": true, "elastic_constants_GPa": {"C11": 32.2, "C12": 5.7, "C44": 10.0}, "density_g_per_cm3": 1.47, "hydrostatic_bulk_modulus_GPa": 14.5, "bulk_modulus_bounds_GPa": [14.5, 14.5], "shear_modulus_bounds_GPa": [11.0, 11.3], "universal_anisotropy_index": 0.12, "bulk_over_shear_modulus": 1.3, "young_moduli_along_x_y_z_GPa": [30.5, 30.5, 30.5], "linear_compressibilities_along_x_y_z_per_TPa": [22.9, 22.9, 22.9], "longitudinal_sound_speed_km_per_s": 4.47, "transverse_sound_speed_km_per_s": 2.76, "mean_sound_speed_km_per_s": 3.04, "debye_temperature_K": 320, "minimum_lattice_thermal_conductivity_W_per_m_K": 0.69}, "measured": ["The measured bulk modulus is 15.6 ± 1.5 GPa (quoted by Abou Haibeh and Huberman, arXiv:2311.05107, 2023).", "Crystals usually soften as they warm, so a modulus that is measured at room temperature tends to lie below the true one at 0 K.", "Measured: bulk modulus 15.6 GPa (powder, high-pressure X-ray diffraction).", "Measured: density 1.47 g/cm³ (B1).", "Measured: density 1470 kg/m³ (298 K).", "Measured: density 1.43 g/cm³ (298 K)."], "structure": {"cell": {"a": 5.658}, "sites": [["K", "4a", 0, 0, 0], ["H", "4b", 0.5, 0.5, 0.5]], "relaxed_in": "r²SCAN", "starting_structure": "a measured one from the Crystallography Open Database"}, "ground_state": {"method": "r²SCAN", "program": "dft", "energy_above_hull_meV_per_atom": 0, "magnetic_order": "none"}, "notes_on_the_results": {"notes": ["The remaining notes are on the crystal's structure and ground state.", "Learned potentials relaxed some other structures of this formula and put them higher, and DFT didn't calculate them, so one may still be lower."]}, "run_times": {"this_property": ["r²SCAN relaxation in a fixed cell for the elastic constants, 2 runs (2 atoms, 7×7×7 k-mesh, 1 step): 4 to 5 s each on 4 vCPUs (Intel Xeon)."]}}